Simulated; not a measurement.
{"formula": "ZrPdGa", "space_group": "P6_3/mmc", "property": "plasma frequency and Fermi velocity", "method": {"name": "r²SCAN", "program": "The DFT code and BoltzTraP2 26.3.1", "known_error": "In our tests on 28 metals, its plasma frequencies missed the measured ones by 13% in the median and were mostly too high, most of all in the magnets Fe and FeSn, at 1.7 and 2.6 times the measured."}, "notes": ["BoltzTraP2 interpolated the bands from 3194 irreducible k-points. The sums over the Fermi surface are at 300 K, without spin–orbit coupling. The plasma frequency is Drude's, unscreened. All electrons are taken to have one mean free path λ, which isn't calculated. Correlations that make electrons heavier are left out.", "These are the figures of the magnetic order that is given, and can change much with that order."], "caution": "The crystal's structure or ground state is in some doubt; see the notes after the results.", "values": {"plasma_frequency_eV": 3.73, "rms_fermi_velocity_1e5_m_per_s": 4.4, "resistivity_times_mean_free_path_1e-16_ohm_m2": 17.2, "lowest_plasma_frequency_eV": 3.37, "highest_plasma_frequency_eV": 4.35, "resistivity_times_mean_free_path_along_best_axis_1e-16_ohm_m2": 11.7, "resistivity_times_mean_free_path_along_worst_axis_1e-16_ohm_m2": 22.5}, "structure": {"cell": {"a": 4.486, "c": 5.887}, "sites": [["Zr", "2a", 0, 0, 0], ["Pd", "2c", "1/3", "2/3", 0.25], ["Ga", "2d", "1/3", "2/3", 0.75]], "relaxed_in": "r²SCAN", "starting_structure": "a calculated one from the Alexandria database"}, "ground_state": {"method": "r²SCAN", "program": "dft", "energy_above_hull_meV_per_atom": 46, "magnetic_order": "antiferromagnetic", "kind_of_order_is_decided_in_this_method": false}, "notes_on_the_results": {"notes": ["The plasma frequency is 3.37 eV in the ab plane and 4.35 along c, with a root mean square of 3.73. On their own k-mesh, these sums have 0.47 states per eV and atom at the Fermi level.", "The resistivity times λ is 22.5 × 10⁻¹⁶ Ω m² in the ab plane and 11.7 along c, with a harmonic mean of 17.2.", "The remaining notes are on the crystal's structure and ground state.", "The crystal lies 46 meV per atom above another structure of this formula, one built by analogy with a form of HfPdGe, in space group P2_1/m.", "The magnetic order is undecided, since the lowest states are too close to rank with confidence. Only some starts reach its moments, and DFT often gives such a metal moments that the real one lacks, so this one's may not be real."]}, "run_times": {"this_property": ["r²SCAN single point with band energies, 15 runs (12 atoms, 864 k-points, spin-polarised): from 33 s (bands at 77 k-points) to 4.6 min (bands at 320 k-points) on 16 vCPUs, summing to 32 min.", "BoltzTraP2, band interpolation and Boltzmann transport, 4 runs (12 atoms): from 7 s (16 bands, 77 irreducible k-points) to 15 s (18 bands, 1,151 irreducible k-points) on 4 vCPUs (Intel Xeon), summing to 41 s.", "BoltzTraP2, band interpolation and Boltzmann transport (12 atoms, 18 bands, 3,194 irreducible k-points): 38 s on 32 vCPUs (Intel Xeon).", "Together these used 9.0 vCPU-hours."]}}